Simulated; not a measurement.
{"fragment": "OOH", "formula": "HO2", "covered_by": "CH2CHCH2*, 3 in the cell, or 2.9 a nm²", "face": "Ir(111)", "about": "Part of a network of reactions for the thermal atomic layer deposition of Ir on itself. The slab was cut from the crystal at rev-vdW-DF2's lattice (a = 3.859 Å), and is 11.1 Å thick, with its lowest 67% of atoms held. In rev-vdW-DF2's tests of this slab with Cl, CO and an adatom, a finer k-mesh than the energies' moved an energy of adsorption by up to 0.02 eV (1.0%), a wider cell (where the site was the same) by 0.05 eV (2.3%), and more held layers by 0.06 eV (2.9%), where the percentages are of those energies' mean size.", "method": "Plane-wave PAW DFT in our DFT code. rev-vdW-DF2 made the structures and vibrations, from starts that learned potentials proposed, and r²SCAN+rVV10, optB88-vdW and RPBE are single points on those structures. optB88-vdW is close kin to rev-vdW-DF2, so their agreement shows little. RPBE has no dispersion, so it binds large fragments too weakly, to the slab and to each other. A star marks what is adsorbed. Energies are electronic, with no zero-point energy unless they say so. PET-MAD ran with D3 dispersion. The slab is Ir96, with its lowest 64 atoms held, in a cell of 1.03 nm² by 27.5 Å, with a dipole correction. Its k-mesh is 2×2 shifted for structures and 3×3 shifted for energies, which are extrapolated from a Gaussian smearing of 0.2 eV. Each energy had a search for lower electronic states. rev-vdW-DF2's also tested for a magnet, and the other methods have spin only where it found one. In a bond or a structure the slab's atoms are marked (s) and the layer's (l), and z is from the slab's highest atom under the layer alone. Atoms count as bonded within 1.22 times the sum of their covalent radii plus 0.1 Å, and hollows of different stacking aren't told apart. Wavenumbers are with the slab held still, so by the reduced mass the stretch of a bond to one of its atoms is too low, by up to about half where that atom is much the lighter. The layer is held still too, so the stretch of a heavy atom's bond to one of its light atoms can be several times too low. The layer's copies are spectators, and whatever the equation names is added to them. Every structure has that same count, which stay whole on the slab but are arranged anew, and its energy is taken against the layer alone, as its own search arranged it, which needn't be the lowest way. What is added can squeeze the spectators into the rest of a small cell, which can cost more than on a wide face at this coverage. Only a metal atom that is added, bare or in a complex, may bond to spectators, and not if one of its ligands is their like. Any other bond to one counts as another species, and so as another step. Whether such a layer would form, or last at a process's temperature, isn't tested here.", "the_layer_alone_in_rev-vdW-DF2": {"copies_by_their_bonds": {"C to 1 Ir (×3)": 3}}, "known_errors": ["Against 9 binding energies of H, O and small molecules on Ru, Rh and Ir, derived from measurements, the mean absolute error was 0.33 eV (29% of the mean size) in rev-vdW-DF2, 0.49 (43%) in r²SCAN+rVV10, 0.33 (29%) in optB88-vdW and 0.29 (25%) in RPBE. In rev-vdW-DF2, all of them were too strong. RPBE's error is mostly that of NH₃ and two alkanes, which it binds too weakly or not at all. In rev-vdW-DF2, 7 differences between them of over 0.2 eV (0.61 on average) were 25% off, and 100% had the right sign. So rev-vdW-DF2 missed our pass mark (0.2 eV and 25%, with differences under 50% off and 85% right in sign). Trends between faces are barely tested. No measured case had a halogen, a precursor or a large ligand, or was on Mo or a compound.", "That check is of clean faces. Among spectators only two values were checked, water's binding among O on Ru and CO's barrier to burning among O on Rh (with 0.44 of a layer, against the measured 0.5), and the mean absolute error was 0.18 eV (20% of the mean size) in rev-vdW-DF2, 0.33 (37%) in r²SCAN+rVV10, 0.18 (21%) in optB88-vdW and 0.27 (30%) in RPBE. These are too few for a pass.", "A lower arrangement may exist. A fragment that is no step's reactant has seldom had such a start.", "Of 161 random states and tops on covered faces, a search twice as long from another seed found one lower by over 0.1 eV for 29 (18%), by 1.12 eV at most, and only a higher one for 25. It found one for 1 of the 2 that had none.", "In 14 random cases with no spin in the narrower cells, VASP's r²SCAN+rVV10 gave the saddles' heights over their two ends within 0.008 eV of this program's on average (1.0% of their mean size), and 0.04 eV at worst."], "search": "The learned potential PET-MAD relaxed 72 starts, and then 32 changes to the lowest. Some were set aside, as it broke up (30 starts); it bonded to a spectator (7 starts); a spectator broke up (1 start). Another learned potential relaxed the lowest again. DFT relaxed 5 of the proposed structures.", "reaction": "2 H2O(g) → OOH* + 1.5 H2(g)", "its_energy_eV": {"covered": {"rev-vdW-DF2": 3.15, "r²SCAN+rVV10": 3.28, "optB88-vdW": 3.08, "RPBE": 4.04, "range": "0.96 eV, 28% of their mean size (0.20 eV without RPBE)", "signs": "agree"}}, "in_rev-vdW-DF2": {"bonded": "O to 1 Ir", "bonds_to_the_slab_Å": {"O1–Ir(s)": [1.97]}, "own_bonds_Å": {"O1–O2": 1.46, "O2–H3": 1.0}, "bader_charge_e": -0.47, "bader_charges_e": {"O1": -0.41, "O2": -0.56, "H3": 0.5}, "work_function_eV": {"the_layer_alone": 4.14, "with_it": 4.62}, "wavenumbers_cm-1": "89 127 140 271 309 475 729 1305 3074", "to_the_nearest_spectators_Å": ["O2–H(l) 2.38", "O1–H(l) 2.43", "O1–H(l) 2.63"], "structure_Å": "O1 0.00 0.00 1.86; O2 1.07 0.72 2.54; H3 1.29 1.44 1.88; Ir(s) -0.04 0.09 -0.11; H(l) 3.13 -0.39 2.09; H(l) -1.75 -1.60 2.40; H(l) -1.52 2.07 2.42"}, "notes": ["So that value says nothing of the layer's effect, and isn't given."], "doubts": ["Some of these results are doubtful; see the notes after them."], "notes_on_the_results": {"doubts": ["In rev-vdW-DF2 2 of 5 starts of OOH* didn't stay as they were. The lowest of those became OH* + O*, 1.93 eV below the given state, which may be short-lived."]}, "run_times": ["a search for a fragment's layers with the learned potential PET-MAD (152 atoms): 3,305 s on 16 vCPUs (AMD EPYC).", "anneals by molecular dynamics, and relaxations with a learned potential, and not DFT (120 atoms): 92 s on one shared H100.", "relaxations with a learned potential, and not DFT, 2 runs (120 to 123 atoms): 2 to 3 s each on one shared H100.", "rev-vdW-DF2 relaxation of a slab in our DFT code, 10 runs (120 to 123 atoms): 122 to 492 s each on 16 vCPUs (AMD EPYC, Intel Xeon).", "rev-vdW-DF2 single point on a slab in our DFT code, with a search for lower electronic states, 5 runs (120 to 123 atoms): 62 to 1,274 s each on 16 vCPUs (AMD EPYC, Intel Xeon).", "a search for a fragment's poses with the learned potential PET-MAD (99 atoms): 360 s on 16 vCPUs (AMD EPYC).", "a search for a fragment's poses among spectators with the learned potential PET-MAD (123 atoms): 693 s on 16 vCPUs (Intel Xeon).", "r²SCAN+rVV10 single point on a slab in our DFT code, with a search for lower electronic states, 2 runs (120 to 123 atoms): 251 to 332 s each on 16 vCPUs (AMD EPYC).", "optB88-vdW single point on a slab in our DFT code, with a search for lower electronic states, 2 runs (120 to 123 atoms): 81 to 82 s each on 16 vCPUs (AMD EPYC).", "RPBE single point on a slab in our DFT code, with a search for lower electronic states, 2 runs (120 to 123 atoms): 95 to 154 s each on 16 vCPUs (AMD EPYC, Intel Xeon).", "rev-vdW-DF2 force constants of an adsorbate by finite differences in our DFT code (123 atoms): 525 s on 16 vCPUs (Intel Xeon)."]}